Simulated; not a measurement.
{"formula": "Ti3TaFe", "space_group": "C2/m", "property": "Bader charges", "method": {"name": "r²SCAN, with Bader's analysis of the density", "program": "our DFT code", "known_error": "In our tests on over 100 crystals, our DFT code's and VASP's mean charges of an element differed by 0.01 e in the median, and by about 0.3 e at most, in perchlorates, where our DFT code's match a calculation with all the electrons."}, "notes": ["Sites are numbered by element in the order of the structure's list, and are given only where an element's atoms differ by 0.05 e or more.", "A Bader charge is not an oxidation state: in a salt it's usually smaller, and in an alloy it also counts how the atoms share the space.", "Our own script averages the atoms' charges, and gives any maximum of the density on a bond between two like atoms of a non-metal or metalloid to those atoms.", "Electrons between the atoms, as in an electride, count as an atom's unless the density has a maximum there.", "The values leave out spin–orbit coupling.", "The remaining notes are on the crystal's structure and ground state.", "r²SCAN puts the magnetic metals Cr, Fe and Co too low in energy beside many of their compounds, so one that has been made can seem unstable, most of all where that element is among its competing phases.", "r²SCAN can give a metal moments that are too large, or that the real one lacks, and can choose the wrong order."], "caution": "The crystal's structure or ground state is in some doubt; see the notes after the results.", "structure": {"cell": {"a": 15.668, "b": 3.027, "c": 6.796, "beta": 102.74}, "sites": [["Ti", "4i", 0.0028, 0, 0.214], ["Ti", "4i", 0.1861, 0, 0.8813], ["Ti", "4i", 0.2004, 0, 0.3277], ["Ta", "4i", 0.4016, 0, 0.452], ["Fe", "4i", 0.4005, 0, 0.9441]], "relaxed_in": "r²SCAN", "starting_structure": "a calculated one from the Alexandria database"}, "values": {"mean_charges_e": {"Ti": 0.88, "Ta": -1.1, "Fe": -1.56}, "charges_of_unlike_sites_e": {"Ti1": 1.11, "Ti2": 0.66, "Ti3": 0.89}, "mean_basin_volumes_Å3": {"Ti": 12.0, "Ta": 24.2, "Fe": 18.3}}, "ground_state": {"method": "r²SCAN", "program": "our DFT code", "energy_above_hull_meV_per_atom": 73, "magnetic_order": "antiferromagnetic", "kind_of_order_is_decided_in_this_method": false}, "notes_on_the_results": {"notes": ["The remaining notes are on the crystal's structure and ground state.", "The magnetic order is undecided, since the lowest states are too close to rank with confidence."]}, "run_times": {"this_property": ["Our DFT code, r²SCAN single point with Bader charges (20 atoms, 324 k-points, spin-polarised): 1.7 min on 16 vCPUs (AMD EPYC)."]}}